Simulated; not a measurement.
{"formula": "Sr2MgZrS5", "space_group": "Cmc2_1", "property": "refractive index and optical absorption", "method": {"name": "r²SCAN by independent particles, moved to HSE06's gap, without excitons, local fields, phonons or spin–orbit coupling", "program": "dft", "known_error": "In our tests on 54 crystals with direct gaps over 1.2 eV, it missed the refractive index measured below the gap by 3% on average, while Abbe numbers were about a quarter too high, and absorption near the edge was often only half the measured."}, "notes": ["The onsets share the error of HSE06's gap. In our tests on 150 semiconductors to which it gave 1 to 4 eV, HSE06 missed the measured gap by 0.3 eV on average, and was up to about 1 eV too narrow in ionic ones.", "The remaining notes are on the crystal's structure and ground state.", "The gap in r²SCAN is typically 20 to 30% too narrow, by our tests."], "structure": {"cell": {"a": 3.95, "b": 16.83, "c": 12.851}, "sites": [["Sr", "4a", 0, 0.0946, 0], ["Sr", "4a", 0, 0.1305, 0.3636], ["Mg", "4a", 0, 0.4486, 0.219], ["Zr", "4a", 0, 0.2196, 0.6451], ["S", "4a", 0, 0.0668, 0.6127], ["S", "4a", 0, 0.2731, 0.0075], ["S", "4a", 0, 0.3004, 0.2752], ["S", "4a", 0, 0.3667, 0.6712], ["S", "4a", 0, 0.4986, 0.8897]], "relaxed_in": "r²SCAN", "starting_structure": "a calculated one from the Alexandria database"}, "values": {"refractive_index_at_long_wavelengths": 2.38, "electronic_permittivity": 5.66, "refractive_index_at_589_nm": 2.58, "refractive_index_at_589_nm_by_polarisation": {"along a": 2.63, "along b": 2.63, "along c": 2.46}, "birefringence_at_long_wavelengths": 0.139, "birefringence_at_589_nm": 0.173, "abbe_number": null, "onset_of_direct_absorption_at_1_per_μm_eV": 2.43, "onset_above_band_gap_eV": 0.35, "onset_of_direct_absorption_at_10_per_μm_eV": 2.96, "direct_absorption_at_589_nm_per_μm": 0, "efficiency_of_an_ideal_solar_cell_0.5_μm_thick_by_direct_absorption_percent": 11.7}, "ground_state": {"method": "r²SCAN", "program": "dft", "energy_above_hull_meV_per_atom": 36, "magnetic_order": "none"}, "notes_on_the_results": {"notes": ["Every transition is moved up by 0.53 eV, which makes the least direct gap 2.15 eV, as in HSE06. The band gap in HSE06 is 2.08 eV, and without phonons nothing is absorbed between the two.", "The transition across r²SCAN's least direct gap, at Γ, is forbidden or nearly so: its Kane energy 2|p|²/m is under 0.01 eV. The first transition at that point whose mean Kane energy is 1 eV or more lies 1.26 eV higher.", "Some polarisation reaches 1 per μm at 2.39 eV, and at 2.49 eV all of them do, a spread of 0.10 eV. By axis, it is first reached at 2.43 eV along a, 2.49 eV along b and 2.39 eV along c.", "Up to 9 eV, the mean ε₂, smoothed, has peaks of 1.1 at 3.0 eV, 6.8 at 3.6 eV, 7.1 at 6.5 eV and 6.9 at 7.5 eV.", "The mean index rises by 0.2073 from 656 to 486 nm, for an Abbe number of 7.6, which doesn't count, since the crystal absorbs at or near those wavelengths.", "Sunlight (AM1.5G) offers 12.8 mA/cm² above the band gap of 2.08 eV, of which a film 500 nm thick on a mirror, with no reflection at its front, absorbs 7.2 by direct transitions. With only the radiative loss of a perfect absorber with that gap, a film's efficiency would be 11.7%."]}, "run_times": {"this_property": ["HSE06 single point with band energies (18 atoms, 24 k-points, bands at 3 k-points): 42 s on 16 vCPUs (AMD EPYC).", "r²SCAN single point with independent-particle optics, 2 runs (18 atoms, 81 k-points): 59 s (1 k-point for the optics, 61 empty bands) and 19 min (109 empty bands) on 4 vCPUs (AMD EPYC).", "Together these used 91 vCPU-minutes."]}}